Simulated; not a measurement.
{"formula": "Bi2CoTiO6", "space_group": "Pm", "property": "effective masses", "method": {"name": "r²SCAN+U without spin–orbit coupling or phonons, as the bare bands' conductivity masses, averaged over each edge's carriers at 300 K", "program": "The DFT code and BoltzTraP2 26.3.1"}, "notes": ["A carrier's mass is the harmonic mean over directions.", "The distance to the next band is the least at one k-point, among the states within 0.1 eV of the edge.", "Spin–orbit coupling on its heavy atoms can change the masses markedly.", "The moments are held in their order, which a real crystal may have lost at 300 K. Another order, even of nearly the same energy, can halve or double a heavy mass.", "These masses can depend strongly on the U, and with the same U two codes differed by a quarter in one of our tests. Real carriers in such a crystal may hop as small polarons, which are left out.", "The remaining notes are on the crystal's structure and ground state.", "In our tests on oxides, the gap in r²SCAN with a U missed measured ones by 0.5 eV on average, and was about as often too wide as too narrow.", "With spin–orbit coupling a gap in r²SCAN+U is usually too narrow, so it needn't be nearer the real one than the gap without.", "r²SCAN+U can choose the wrong magnetic order, or give one to a crystal that really has none."], "caution": "Some of these results are doubtful; see the notes after them.", "structure": {"cell": {"a": 4.775, "b": 5.379, "c": 5.398, "beta": 91.08}, "sites": [["Bi", "1a", 0, 0, 0], ["Bi", "1b", 0.0402, 0.5, 0.546], ["Co", "1a", 0.4485, 0, 0.5591], ["Ti", "1b", 0.4376, 0.5, 0.0765], ["O", "1a", 0.8472, 0, 0.6255], ["O", "1b", 0.8069, 0.5, 0.0736], ["O", "2c", 0.2995, 0.258, 0.8271], ["O", "2c", 0.3113, 0.2625, 0.3163]], "relaxed_in": "r²SCAN+U (U = 2.3 eV on Co and 1.4 eV on Ti)", "starting_structure": "a calculated one from the Alexandria database"}, "values": {"electron_mass_mₑ": 0.4, "electron_masses_by_direction_mₑ": {"at 6° from c": 0.38, "along b": 0.4, "at 6° from the normal to the bc plane": 0.43}, "electron_density_of_states_mass_mₑ": 0.4, "effective_density_of_conduction_states_at_300_K_per_cm3": 6.3e+18, "distance_to_the_next_conduction_band_of_its_spin_eV": 0.93, "hole_mass_mₑ": 5.5, "hole_masses_by_direction_mₑ": {"at 8° from [101]": 3.1, "along b": 6.2, "at 15° from [10−1]": 15}, "hole_density_of_states_mass_mₑ": 6.8, "effective_density_of_valence_states_at_300_K_per_cm3": 4.5e+20, "distance_to_the_next_valence_band_of_its_spin_eV": 0.38}, "ground_state": {"method": "r²SCAN+U", "program": "dft", "energy_above_hull_meV_per_atom": 45, "magnetic_order": "antiferromagnetic"}, "notes_on_the_results": {"notes": ["The magnetic cell is twice as large as the crystal's primitive cell. That folds the bands, so the next band can be the same one, brought from another wavevector."], "on_the_method": {"known_error": "We have no test on magnets or on bands as narrow as its holes', whose masses depend strongly on the functional and the U, and whose real carriers often hop as small polarons."}}, "run_times": {"this_property": ["r²SCAN+U single point with band energies, 7 runs (20 atoms, 144 k-points, spin-polarised): from 25 s (bands at 1 k-point) to 2.4 min (bands at 320 k-points) on 16 vCPUs (AMD EPYC), summing to 9.4 min.", "BoltzTraP2, band interpolation and Boltzmann transport (20 atoms, 6 bands, 469 irreducible k-points): 25 s on 4 vCPUs (AMD EPYC).", "Together these used 2.5 vCPU-hours."]}}